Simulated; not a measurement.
{"formula": "MgF2", "space_group": "Pbcn", "property": "electric field gradients and quadrupole couplings", "method": {"name": "r²SCAN", "program": "dft", "known_error": "In our tests on 74 crystals, 83 quadrupole couplings of various elements lay typically 10% from the measured ones, and within 25% four times in five, though small ones can be far off."}, "notes": ["The gradients are for atoms at rest. Vzz is the tensor's principal value of largest size. A coupling is the size of eQVzz/h, for the isotope's tabulated quadrupole moment Q (Stone, IAEA, INDC(NDS)-0833, 2021).", "The remaining notes are on the crystal's structure and ground state.", "The gap of a halide in r²SCAN is typically 25 to 35% too narrow, by our tests."], "values": {"sites": {"Mg": {"Vzz_1e21_V_per_m2": -0.33, "asymmetry": 0.09, "Vzz_axis": "at 47° to its shortest bond (to F)", "isotope": "25Mg", "quadrupole_coupling_size_MHz": 1.59, "highest_NQR_line_MHz": 0.476}, "F": {"Vzz_1e21_V_per_m2": -4.75, "asymmetry": 0.49}}}, "measured": ["Measured on MgF2 (P42/mnm): field gradient asymmetry 0.32 (for Mg, at the Mg site, by nuclear magnetic resonance, on a powder).", "Measured on MgF2 (P42/mnm): quadrupole coupling 3.51 MHz (for Mg, for ²⁵Mg, by nuclear magnetic resonance, on a powder)."], "structure": {"cell": {"a": 4.582, "b": 5.554, "c": 5.045}, "sites": [["Mg", "4c", 0, 0.1565, 0.25], ["F", "8d", 0.2297, 0.1151, 0.5822]], "relaxed_in": "r²SCAN", "starting_structure": "a calculated one from the Materials Cloud three-dimensional crystals database, as copied in the data set Massive Atomic Diversity"}, "ground_state": {"method": "r²SCAN", "program": "dft", "energy_above_hull_meV_per_atom": 7, "magnetic_order": "none"}, "notes_on_the_results": {"notes": ["Among the atoms of Mg, Vzz lies along 2 different directions.", "The remaining notes are on the crystal's structure and ground state.", "The crystal lies 7 meV per atom above another structure of this formula, one from the Materials Project in space group P4_2/mnm."]}, "run_times": {"this_property": ["r²SCAN single point with electric field gradients (12 atoms, 300 k-points): 9 s on 4 vCPUs (AMD EPYC)."]}}